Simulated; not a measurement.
{"formula": "Na2Ti3O7", "space_group": "P2_1/m", "property": "the optical frequencies, with the atoms that move in each", "method": {"name": "lattice dynamics at Γ, starting from the crystal as relaxed in optB86b-vdW", "program": "VASP 6.6.1", "run_in": "optB86b-vdW", "as_run": ["VASP calculated the vibrations at Γ from displacements in optB86b-vdW, for the relaxed crystal."], "in_general": "The harmonic frequencies at the zone centre of the primitive cell are calculated in the ground state's own method and magnetic order, for a metal or an insulator. They leave out the longitudinal shift, anharmonicity and the rest of the zone, so they can't show that a crystal is stable. Against 15 or more crystals' measurements, r²SCAN's and HSE06's highest frequency was typically 2 or 3% off, more if soft. Our DFT code gives the force constants, or VASP the forces on displaced atoms, from which our own scripts take them. The scripts impose the crystal's symmetry and the acoustic sum rule, and find the modes."}, "notes": ["VASP calculated the vibrations at Γ from displacements in optB86b-vdW, for the relaxed crystal."], "structure": {"cell": {"a": 8.566, "b": 3.798, "c": 9.138, "beta": 101.8}, "sites": [["Na", "2e", -0.0007, 0.25, 0.1586], ["Na", "2e", 0.1831, 0.25, 0.5858], ["Ti", "2e", 0.5299, 0.25, 0.2797], ["Ti", "2e", 0.6473, 0.25, 0.9857], ["Ti", "2e", 0.7495, 0.25, 0.677], ["O", "2e", 0.3021, 0.25, 0.3159], ["O", "2e", 0.4143, 0.25, 0.0428], ["O", "2e", 0.5151, 0.25, 0.7541], ["O", "2e", 0.6466, 0.25, 0.4637], ["O", "2e", 0.7193, 0.25, 0.1891], ["O", "2e", 0.8264, 0.25, 0.9096], ["O", "2e", 0.9442, 0.25, 0.6518]], "relaxed_in": "optB86b-vdW", "starting_structure": "a measured one from the Crystallography Open Database"}, "values": {"lowest_optical_vibration_at_Γ_in_cm⁻¹": 75, "highest_vibration_at_Γ_without_the_longitudinal_shift_in_cm⁻¹": 886}, "notes_on_the_results": {"notes": ["Optical vibrations at Γ in cm⁻¹, each with the element that has the largest share of its kinetic energy: 75 (90% Na), 77 (87% Na), 100 (38% Ti), 112 (62% Ti), 116 (43% Na), 117 (88% Na), 117 (80% Na), 119 (83% Na), 138 (66% Na), 149 (54% O), 153 (45% Na), 154 (55% O), 157 (68% Na), 167 (72% Ti), 167 (36% Na), 189 (49% Na), 189 (67% Ti), 191 (60% Ti), 201 (54% Na), 213 (80% O), 216 (49% Na), 218 (85% O), 226 (45% Ti), 226 (40% Na), 229 (50% O), 243 (64% O), 246 (70% O), 250 (34% Ti), 251 (67% O), 267 (67% O), 271 (53% Ti), 273 (51% Ti), 275 (79% O), 278 (78% O), 281 (54% O), 287 (71% O), 289 (76% O), 302 (58% O), 306 (79% O), 310 (55% O), 324 (71% O), 335 (52% Ti), 339 (88% O), 373 (78% O), 374 (84% O), 385 (95% O), 398 (73% O), 424 (88% O), 433 (89% O), 450 (95% O), 462 (90% O), 467 (86% O), 467 (92% O), 482 (84% O), 505 (94% O), 533 (75% O), 543 (76% O), 559 (72% O), 561 (97% O), 602 (98% O), 627 (99% O), 649 (67% O), 666 (69% O), 696 (89% O), 721 (88% O), 798 (79% O), 820 (81% O), 863 (77% O), 886 (83% O). In a polar crystal these are the transverse frequencies.", "Each element's frequency in cm⁻¹, if one of its atoms moved in every primitive cell, all in step, with the other atoms held, as a root mean square over sites and directions: Na 169, Ti 343 and O 454. That leaves out the forces between an atom and its own copies, the nearest 3.8 Å away, so an atom that moved alone could be far faster. The root mean square of all the frequencies at Γ, with the three acoustic ones as zero, is 393 cm⁻¹."]}, "run_times": {"this_calculation": ["VASP, optB86b-vdW forces in one displaced cell for Γ phonons, 48 runs (24 atoms, 36 k-points): 2.9 to 7.2 min each on 16 vCPUs, summing to 3.7 h."]}}